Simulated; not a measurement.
{"fragment": "Si3H8", "formula": "Si3H8", "covered_by": "CH2CHCH2*, 4 in the cell, or 3.4 a nm²", "face": "CoSi(100)", "about": "Part of a network of reactions for the thermal atomic layer deposition of CoSi on itself. The slab was cut from the crystal at rev-vdW-DF2's lattice (a = 4.419 Å), and is 7.5 Å thick, with its lowest 50% of atoms held and Co and Si outermost. In rev-vdW-DF2 it had the lowest surface energy, by only 1 to 3%, of 29 endings of 6 low-index faces that aren't polar, each in its smallest cell, at chemical potentials midway between those of the film's equilibria with its two neighbouring solids. In rev-vdW-DF2's tests of this slab with Cl, CO and an adatom, a finer k-mesh than the energies' moved an energy of adsorption by up to 0.008 eV (0.5%), a wider cell (where the site was the same) by 0.005 eV (0.3%), and more held layers by 0.01 eV (0.7%), where the percentages are of those energies' mean size. The clean slab has no moment in rev-vdW-DF2, but r²SCAN+rVV10 has a magnetic state that is 20 meV an atom lower, which isn't used.", "method": "Plane-wave PAW DFT in our DFT code. rev-vdW-DF2 made the structures and vibrations, from starts that learned potentials proposed, and r²SCAN+rVV10, optB88-vdW and RPBE are single points on those structures. optB88-vdW is close kin to rev-vdW-DF2, so their agreement shows little. RPBE has no dispersion, so it binds large fragments too weakly, to the slab and to each other. A star marks what is adsorbed. Energies are electronic, with no zero-point energy unless they say so. PET-MAD ran with D3 dispersion. The slab is Co48Si48, with its lowest 48 atoms held, in a cell of 1.17 nm² by 27.5 Å, with a dipole correction. Its k-mesh is 2×2 shifted for structures and 3×3 for energies, which are extrapolated from a Gaussian smearing of 0.2 eV. Each energy had a search for lower electronic states. rev-vdW-DF2's also tested for a magnet, and the other methods have spin only where it found one. In a bond or a structure the slab's atoms are marked (s) and the layer's (l), and z is from the slab's highest atom under the layer alone. Atoms count as bonded within 1.22 times the sum of their covalent radii plus 0.1 Å, and hollows of different stacking aren't told apart. Wavenumbers are with the slab held still, so by the reduced mass the stretch of a bond to one of its atoms is too low, by up to about half where that atom is much the lighter. The layer is held still too, so the stretch of a heavy atom's bond to one of its light atoms can be several times too low. The layer's copies are spectators, and whatever the equation names is added to them. Every structure has that same count, which stay whole on the slab but are arranged anew, and its energy is taken against the layer alone, as its own search arranged it, which needn't be the lowest way. What is added can squeeze the spectators into the rest of a small cell, which can cost more than on a wide face at this coverage. Only a metal atom that is added, bare or in a complex, may bond to spectators, and not if one of its ligands is their like. Any other bond to one counts as another species, and so as another step. Whether such a layer would form, or last at a process's temperature, isn't tested here.", "the_layer_alone_in_rev-vdW-DF2": {"copies_by_their_bonds": {"C to 1 Co (×2); C to 1 Si": 4}}, "known_errors": ["Against 9 binding energies of H, O and small molecules on Ru, Rh and Ir, derived from measurements, the mean absolute error was 0.33 eV (29% of the mean size) in rev-vdW-DF2, 0.49 (43%) in r²SCAN+rVV10, 0.33 (29%) in optB88-vdW and 0.29 (25%) in RPBE. In rev-vdW-DF2, all of them were too strong. RPBE's error is mostly that of NH₃ and two alkanes, which it binds too weakly or not at all. In rev-vdW-DF2, 7 differences between them of over 0.2 eV (0.61 on average) were 25% off, and 100% had the right sign. So rev-vdW-DF2 missed our pass mark (0.2 eV and 25%, with differences under 50% off and 85% right in sign). Trends between faces are barely tested. No measured case had a halogen, a precursor or a large ligand, or was on Mo or a compound.", "That check is of clean faces. Among spectators only two values were checked, water's binding among O on Ru and CO's barrier to burning among O on Rh (with 0.44 of a layer, against the measured 0.5), and the mean absolute error was 0.18 eV (20% of the mean size) in rev-vdW-DF2, 0.33 (37%) in r²SCAN+rVV10, 0.18 (21%) in optB88-vdW and 0.27 (30%) in RPBE. These are too few for a pass.", "A lower arrangement may exist. A fragment that is no step's reactant has seldom had such a start.", "Of 161 random states and tops on covered faces, a search twice as long from another seed found one lower by over 0.1 eV for 29 (18%), by 1.12 eV at most, and only a higher one for 25. It found one for 1 of the 2 that had none.", "In 14 random cases with no spin in the narrower cells, VASP's r²SCAN+rVV10 gave the saddles' heights over their two ends within 0.008 eV of this program's on average (1.0% of their mean size), and 0.04 eV at worst."], "search": "The learned potential PET-MAD relaxed 56 starts, and then 48 changes to the lowest. The starts brought the free molecule down onto the layer or into a hole in it, or took its poses from the clean face, so a lower form may lie behind a barrier. Some were set aside, as it broke up (15 starts); a spectator rose out of contact with the slab (5 starts). Another learned potential relaxed the lowest again. DFT relaxed 7 of the proposed structures. The given state is from one that was taken from the path of a step.", "reaction": "Si3H8(g) → Si3H8*", "its_energy_eV": {"covered": {"rev-vdW-DF2": -1.65, "r²SCAN+rVV10": -2.06, "optB88-vdW": -1.49, "RPBE": 0.35, "range": "2.41 eV, 174% of their mean size (0.57 eV without RPBE)", "signs": "differ, but only by RPBE's"}, "clean": {"rev-vdW-DF2": -3.47, "r²SCAN+rVV10": -4.01, "optB88-vdW": -3.15, "RPBE": -2.1}}, "rise_from_the_clean_face_eV": {"rev-vdW-DF2": 1.82, "r²SCAN+rVV10": 1.95, "optB88-vdW": 1.67, "RPBE": 2.45, "range": "0.78 eV, 40% of their mean size (0.28 eV without RPBE)", "signs": "agree"}, "entrance": "PET-MAD pressed the molecule through the layer onto the slab and lifted it off in several ways, and DFT relaxed only the highest point of the lowest one or two, with the height of its centre held and springs that keep its bonds from stretching far, which can raise it. A point whose layer then moved by over 0.8 Å is passed over, so the easiest way in may be lower. It lay 5.1 Å from the slab, and at -0.27 eV against the free molecule in rev-vdW-DF2. So no clear barrier over the gas was seen, but the potential may hide one further in.", "in_rev-vdW-DF2": {"bonded": "Si to 1 Co and 1 Si (×2); H to 1 Co (×2)", "bonded_on_the_clean_face": "Si to 1 Co; H to 1 Co (×3); Si to 1 Co and 1 Si (×2)", "bonds_to_the_slab_Å": {"Si5–Co(s)": [2.34], "Si5–Si(s)": [2.6], "H7–Co(s)": [1.52], "Si8–Co(s)": [2.31], "Si8–Si(s)": [2.66], "H10–Co(s)": [1.52]}, "own_bonds_Å": {"Si1–H2": 1.49, "Si1–H3": 1.5, "Si1–H4": 1.5, "Si1–Si5": 2.38, "Si5–H6": 1.5, "Si5–H7": 1.74, "Si5–Si8": 2.49, "Si8–H9": 1.49, "Si8–H10": 1.8, "Si8–H11": 1.51}, "bader_charge_e": -0.09, "bader_charges_e": {"Si1": 1.91, "Si5": 0.96, "Si8": 1.59}, "work_function_eV": {"the_layer_alone": 4.07, "with_it": 4.39}, "wavenumbers_cm-1": "72 89 120 146 164 197 226 243 329 412 415 451 465 491 497 609 627 671 732 845 852 907 915 950 984 1816 1855 2064 2101 2116 2139 2163 2165", "to_the_nearest_spectators_Å": ["H6–H(l) 1.86", "Si8–H(l) 2.62", "Si1–H(l) 2.88"], "structure_Å": "Si1 0.00 0.00 4.01; H2 1.39 0.53 4.14; H3 -0.21 -1.06 5.05; H4 -0.96 1.12 4.28; Si5 -0.52 -1.09 1.96; H6 -1.80 -1.69 2.47; H7 -0.85 0.45 1.21; Si8 1.33 -2.75 1.98; H9 0.79 -3.91 2.75; H10 2.84 -3.30 1.17; H11 2.23 -2.08 2.98; Si(s) 0.00 -2.29 -0.28; Co(s) -0.87 -0.19 -0.17; Co(s) 2.11 -3.20 -0.15; H(l) -2.54 -3.31 1.91; H(l) 2.26 -0.31 2.00; H(l) 1.25 1.67 2.02"}, "doubts": ["Some of these results are doubtful; see the notes after them."], "notes_on_the_results": {"doubts": ["On PET-MAD 19 of 56 starts of Si3H8* broke up, so it may split where it reaches the slab, as most of those starts put it in a ready hole in the layer. Its state is only the lowest that stayed whole.", "In rev-vdW-DF2 2 of 4 starts of Si3H8* on the clean face didn't stay as they were. The lowest of those became SiH3SiH2SiH2* + H*, 0.19 eV above the given state, which may be short-lived.", "On PET-MAD 58 of 112 starts of Si3H8* on the clean face broke up, so it may split as it lands. Its state is only the lowest that stayed whole."]}, "run_times": ["a search for a fragment's layers with the learned potential PET-MAD (176 atoms): 5,891 s on 16 vCPUs (AMD EPYC).", "anneals by molecular dynamics, and relaxations with a learned potential, and not DFT (128 atoms): 136 s on one shared H100.", "relaxations with a learned potential, and not DFT, 2 runs (128 to 139 atoms): 2 s each on one shared H100.", "rev-vdW-DF2 relaxation of a slab in our DFT code, 12 runs (128 to 139 atoms): 84 to 605 s each on 16 vCPUs (AMD EPYC, Intel Xeon).", "rev-vdW-DF2 single point on a slab in our DFT code, with a search for lower electronic states, 6 runs (128 to 139 atoms): 39 to 1,595 s each on 16 vCPUs (AMD EPYC, Intel Xeon).", "a search for a fragment's poses with the learned potential PET-MAD (107 atoms): 1,563 s on 16 vCPUs (AMD EPYC).", "a search for a fragment's poses among spectators with the learned potential PET-MAD (139 atoms): 1,706 s on 16 vCPUs (AMD EPYC).", "r²SCAN+rVV10 single point on a slab in our DFT code, with a search for lower electronic states, 4 runs (128 to 139 atoms): 177 to 281 s each on 16 vCPUs (AMD EPYC).", "optB88-vdW single point on a slab in our DFT code, with a search for lower electronic states, 4 runs (128 to 139 atoms): 58 to 114 s each on 16 vCPUs (AMD EPYC).", "RPBE single point on a slab in our DFT code, with a search for lower electronic states, 4 runs (128 to 139 atoms): 55 to 125 s each on 16 vCPUs (AMD EPYC, Intel Xeon).", "rev-vdW-DF2 force constants of an adsorbate by finite differences in our DFT code, 2 runs (139 atoms): 634 to 1,411 s each on 16 vCPUs (AMD EPYC, Intel Xeon).", "rev-vdW-DF2 relaxation with a molecule's height held in our DFT code, with the learned potential PET-MAD choosing the steps, 2 runs (139 atoms): 105 to 109 s each on 16 vCPUs (AMD EPYC)."]}